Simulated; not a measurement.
{"formula": "Mg7Si4O14(OH)2", "space_group": "C2", "property": "the elastic constants, and the bulk, shear and Young's moduli", "method": {"name": "small strains, starting from the crystal as relaxed in revPBE+D3", "program": "our DFT code", "run_in": "revPBE+D3", "as_run": ["Our DFT code strained the relaxed crystal, in revPBE+D3."], "by_quantity": ["elastic constant C₁₁, elastic constant C₁₂, elastic constant C₁₃, elastic constant C₃₃, elastic constant C₄₄, elastic constant C₆₆: revPBE+D3; in the model cell's axes, which needn't be the real crystal's"], "in_general": "The cell is strained slightly along each independent direction, its atoms are relaxed, and the elastic constants are read from the stresses, in the ground state's own method and magnetic order. The moduli are Hill's means for a dense polycrystal at 0 K. They say how a perfect crystal gives at first, and nothing of when it yields or breaks. Our DFT code, VASP or ABINIT gives the forces and stresses, and our own scripts fit the constants to them. Outside our DFT code they also relax the atoms, and they correct VASP's stress for its cutoff.", "caveats": ["Real hydrous wadsleyite has its Mg vacancies mostly on one site, at random, with H on the O beside them. This is an ordered model of it."]}, "notes": ["Our DFT code strained the relaxed crystal, in revPBE+D3."], "values": {"bulk_modulus_in_GPa": 139, "shear_modulus_in_GPa": 91, "Young's_modulus_in_GPa": 224}, "structure": {"cell": {"a": 10.221, "b": 11.622, "c": 5.678, "beta": 126.55}, "sites": [["Mg", "2a", 0, 0, 0], ["Mg", "2a", 0, 0.267, 0], ["Mg", "2b", 0, -0.0087, 0.5], ["Mg", "4c", 0.2209, 0.6332, 0.9807], ["Mg", "4c", 0.2269, 0.3767, -0.0545], ["H", "4c", 0.0701, 0.169, 0.4159], ["Si", "4c", 0.1372, 0.504, 0.3814], ["Si", "4c", 0.1342, 0.76, 0.3897], ["O", "4c", 0.0114, 0.398, 0.2544], ["O", "4c", 0.0031, 0.8677, 0.2508], ["O", "4c", 0.0166, 0.1288, 0.7652], ["O", "4c", 0.0331, 0.6316, 0.2852], ["O", "4c", 0.249, 0.5055, 0.2582], ["O", "4c", 0.2518, 0.5085, 0.7448], ["O", "4c", 0.2447, 0.7524, 0.2705], ["O", "4c", 0.2472, 0.7587, 0.7519]], "relaxed_in": "revPBE+D3", "starting_structure": "a guess, made by putting two H in place of one Mg in eight in wadsleyite from the Crystallography Open Database"}, "notes_on_the_results": {"notes": ["Elastic constants in GPa (atoms relaxed under strains of about 1%, x along a and y in the plane of a and b): C₁₁ = 253, C₁₂ = 64.9, C₁₃ = 86.6, C₂₂ = 285, C₂₃ = 71.9, C₃₃ = 274, C₄₄ = 88.6, C₅₅ = 92.5, C₆₆ = 81.8, C₁₅ = −19.6, C₂₅ = 12.2, C₃₅ = −12.3, C₄₆ = 1.0.", "A polycrystal, by Hill's mean: bulk modulus 139 GPa, shear modulus 90.9 GPa, Young's modulus 224 GPa, Poisson's ratio 0.23."]}, "run_times": {"this_calculation": ["Our DFT code, revPBE+D3 relaxation in a fixed cell for the elastic constants, 9 runs (29 atoms, 72 k-points): from 8 s (2 steps) to 68 s (5 steps) on 16 vCPUs, summing to 4.2 min."]}}